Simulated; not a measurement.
{"formula": "TiMoF6", "space_group": "C2/m", "property": "orbital make-up of the electronic states", "method": {"name": "r²SCAN+U (U = 1.4 eV on Ti and 2.7 eV on Mo), with Löwdin's projections of the states", "program": "our DFT code", "known_error": "In our tests on eleven compounds of Cr to Ni, VASP's U, which acts on other orbitals than our DFT code's, gave the d states 1 to 9 points more of the valence edge, in one made the lowest empty state another band's, and moved the d states' centre up by up to 0.4 eV and the anion's p down by up to 0.6 in the five where those were compared, while another choice of orbitals often changes a share by 10 to 60% of itself."}, "notes": ["Our DFT code projects the states on free atoms' orbitals, made orthogonal by Löwdin's method, and our own script averages over energy, so counts and shares are approximate.", "A shell's centre is the mean energy of the middle 80% of its filled states, over all its element's atoms, and its marks are the means around their 10% and 90% points. Its count includes its share of the bonds, so a formally empty shell has one too.", "What a shell has below the lowest energy that is counted, as in the 2s bands of N, O and F, is left out, so its count can be short.", "Energies are from the valence-band top, and states are counted down to −12 eV. A shell may have gaps between its marks, so its centre is a mean and needn't be a level. Weight in a distant band can pull a mark far out, and the centre too.", "The U lowers the filled states of the shell that it acts on and raises the empty ones, so these figures depend on its size.", "The shares of the highest filled and the lowest empty state are means over any states that are degenerate with them. Those within 0.3 eV can differ, since a flatter band nearby can outweigh that state.", "The rest of the states lies in shells that aren't named, such as most elements' outer s, or in no orbital, as between the atoms. Most metals' empty p shells aren't projected on, so their neighbours' counts and shares take in part of that weight.", "The remaining notes are on the crystal's structure and ground state.", "The gap in r²SCAN+U may be too narrow, but a U on Mo or W can also open a gap in a crystal that is really a metal.", "r²SCAN+U can choose the wrong magnetic order, or give one to a crystal that really has none.", "With a U, an order of the d orbitals can distort a crystal far more than it really does."], "caution": "The crystal's structure or ground state is in some doubt; see the notes after the results.", "structure": {"cell": {"a": 7.855, "b": 8.085, "c": 5.58, "beta": 134.69}, "sites": [["Ti", "2a", 0, 0, 0], ["Mo", "2b", 0, 0.5, 0], ["F", "4g", 0, 0.2465, 0], ["F", "4i", 0.1902, 0, 0.8986], ["F", "4i", 0.297, 0, 0.4927]], "relaxed_in": "r²SCAN+U (U = 1.4 eV on Ti and 2.7 eV on Mo)", "starting_structure": "a calculated one from the Open Quantum Materials Database"}, "values": {"filled_shells": {"Ti 3d": {"electrons_per_atom": 1.9, "centre_eV": -3.64, "lower_mark_eV": -7.6, "upper_mark_eV": 0.0}, "Mo 4d": {"electrons_per_atom": 3.8, "centre_eV": -3.86, "lower_mark_eV": -7.5, "upper_mark_eV": -1.5}, "F 2p": {"electrons_per_atom": 5.6, "centre_eV": -5.96, "lower_mark_eV": -7.5, "upper_mark_eV": -4.7}}, "shares_within_0.3_eV_of_the_valence_band_top_percent": {"Ti 3d": 83, "F 2p": 13, "Mo 4d": 2, "the rest": 2}, "shares_within_0.3_eV_of_the_conduction_band_bottom_percent": {"Ti 3d": 86, "F 2p": 8, "Mo 4d": 4, "the rest": 2}, "shares_of_the_highest_filled_state_percent": {"Ti 3d": 83, "F 2p": 16, "Mo 4d": 1, "the rest": 1}, "shares_of_the_lowest_empty_state_percent": {"Ti 3d": 80, "Mo 4d": 11, "F 2p": 5, "the rest": 4}}, "ground_state": {"method": "r²SCAN+U", "program": "our DFT code", "energy_above_hull_meV_per_atom": 15, "magnetic_order": "antiferromagnetic", "kind_of_order_is_decided_in_this_method": false}, "notes_on_the_results": {"notes": ["The remaining notes are on the crystal's structure and ground state.", "The crystal's relaxation began in space group Fm-3m with 8 atoms in the primitive cell, and didn't keep that symmetry.", "The magnetic order is undecided, since the order that was lowest in rougher runs has no final run on this structure.", "The pattern of the opposed spins is in doubt, since the order that was lowest in rougher runs seems to lack a change of structure by which the ground state gained.", "The electrons with a U may settle in several states, and this is the lowest that a search found in this cell."]}, "run_times": {"this_property": ["Our DFT code, r²SCAN+U single point with density of states (16 atoms, 100 k-points, 700-point k-mesh for the density of states, spin-polarised): 60 s on 16 vCPUs (AMD EPYC)."]}}